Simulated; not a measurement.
{"material": "amorphous SiO₂/largely crystalline HfO₂ with an oxide layer of 50% Ba and 50% Y, at 3.6×10¹⁴ cations/cm²", "family": "thinner and thicker dipole layers between amorphous silica and largely crystalline hafnia", "design": {"dopant": "Y", "codopant": "Ba", "share": 50, "cations": 4}, "added_cations_1e14_per_cm2": {"Ba": 1.81, "Y": 1.81}, "method": "Learned potentials made this structure. NEP89 quenched the two films, and PET-MAD relaxed them, and then, with every mass set to 25 u, melted the middle of the stack at 5000 K, held it at 3200 K for 4.5 ps, cooled it to 1400 K in 9 ps and then to 100 K, and relaxed it. r²SCAN at 500 eV (PAW, Γ point, dipole correction) then relaxed it for up to 12 steps, towards 0.12 eV/Å. Atoms tagged 0 stayed where the potentials put them, and those tagged 2 moved as one body. The undoped stacks' and crystalline oxides' values were calculated beforehand in the DFT code, with the same PAW files. A threshold shift is the vacuum step of a blank, which is the same stack with a layer of HfO₂, less this stack's. The blank's layer has as many cations as this one. What HSE06 adds to the blank is taken from a blank with eight. No cell was tested for whether bonds still join the silica to the hafnia.", "check_against_measurements": "At this dose the method failed its check. With La, Al and Y, mean shifts from the blank were 0.165 V off, where predicting no shift gives 0.166, though the three came out in the measured order. From the stack with no layer, which wasn't the check's zero, they were 0.05 V off. The measured values were interpolated or scaled from other doses, and the other elements and quantities are unchecked at this one. No measured shift was compared for Ba. Measured with Y alone, in other stacks: −0.14 V for 0.1 nm of its oxide, and −0.22 V for 0.7 nm (Zheng et al., IEEE Transactions on Electron Devices, 2022).", "limits": "There is no silicon channel, gate metal or fixed charge, and the layer was put at the interface by hand. The potentials have no explicit long-range electrostatics. PET-MAD's energies favour large dipoles more than r²SCAN's do, so it probably exaggerates differences between layers. The slab's free faces can set its gap. The melt's height is fixed by an assumed volume for each oxide, which the added thickness mostly repeats.", "note": "This is one small glass. Its step scatters from glass to glass by 0.6 to 1.2 V, depending on the layer, so only the mean of many is a prediction. A state's shares are as the DFT code divides it among the atoms, and another division would give other shares.", "zero_of_the_shifts": "The blank only adds HfO₂ to HfO₂, which should shift nothing, yet its vacuum step lies 0.21 ± 0.05 V from that of the stack with no layer, for an unknown cause. So the zero of these shifts is unsure by about that much, and those from the blank were mostly more negative than the measured ones.", "threshold_shift_of_all_cells_V": {"mean": -0.535, "standard_error": 0.074, "cells": 128, "mean_from_the_stack_with_no_layer": -0.322}, "r2SCAN": {"vacuum_step_hafnia_less_silica_eV": 0.353, "slab_gap_eV": 3.75, "highest_filled_state_shares": {"O": 0.95, "Si": 0.0, "Hf": 0.04, "Ba": 0.0, "Y": 0.0}, "lowest_empty_state_shares": {"O": 0.69, "Si": 0.15, "Hf": 0.05, "Ba": 0.08, "Y": 0.04}, "threshold_shift_V": -1.045, "largest_force_left_eV_per_angstrom": 0.084, "dopants": {"Ba": {"effective_coordination_number": 3.63, "oxygen_bond_angstrom": 2.623, "share_of_its_oxygens_on_Si": 0.12, "share_of_its_oxygens_on_Hf": 1.0}, "Y": {"effective_coordination_number": 4.74, "oxygen_bond_angstrom": 2.251, "share_of_its_oxygens_on_Si": 0.36, "share_of_its_oxygens_on_Hf": 0.73}}, "Si_O_Si_bridges": 45, "oxygens_on_one_Si": 6, "O_O_bonds": 0}, "structure_from_the_learned_potentials": {"cell_angstrom": [10.5, 10.5, 28.0], "elements": "O Si O O Si O O O O O O O Si Si O O Si Si O O Si O O O O O O Si Si O Si Si O Si Si Si O Si O O O Si Si O O O O O Si Si O O Si Si O O O O O O Si O O O O Si O O O O Si O O O O Hf O O Hf O O O O O O O Hf O O O O O O Hf O O O O Hf O O O Hf Hf O O Hf Hf O O O O O O O O Hf O Hf O Hf Hf O Hf O Hf O Hf O Hf Hf O Hf O O Hf O Hf Hf O O Hf O Hf Ba Y O O O Ba Y O O", "tags": "111010100010011100000100100111111011000101011111000100100001010010110010122222112211112221212122112212111122211111121222122221212111212122211211111111111", "positions_angstrom": [[4.065, 3.89, 10.543], [1.8, 8.699, 11.782], [10.403, 1.662, 10.61], [10.174, 3.996, 5.214], [7.446, 3.703, 12.544], [6.128, 1.006, 5.692], [5.81, 1.328, 10.285], [4.032, 7.667, 8.315], [0.287, 7.834, 7.53], [8.171, 8.088, 7.879], [3.82, 1.563, 11.713], [9.475, 1.37, 5.605], [5.433, 10.312, 6.586], [3.259, 3.321, 9.218], [9.669, 8.603, 9.889], [8.104, 1.151, 9.454], [9.619, 8.668, 8.279], [2.504, 10.096, 6.847], [2.319, 4.42, 5.592], [2.261, 8.677, 6.045], [0.765, 8.012, 5.985], [6.899, 6.923, 9.977], [1.303, 0.606, 6.474], [10.314, 9.224, 5.374], [8.167, 7.834, 12.078], [5.412, 8.695, 6.268], [7.575, 3.194, 5.516], [4.362, 3.138, 11.962], [4.27, 0.835, 10.3], [7.134, 9.659, 17.626], [7.039, 6.72, 11.574], [8.853, 1.281, 10.882], [9.956, 4.222, 9.886], [4.936, 7.294, 7.011], [4.33, 7.484, 13.249], [0.487, 3.211, 10.596], [6.409, 2.52, 7.818], [6.594, 1.3, 8.879], [6.242, 6.45, 7.458], [1.707, 3.245, 9.545], [8.523, 5.543, 8.438], [9.368, 8.778, 11.458], [10.264, 0.127, 6.258], [5.866, 3.358, 12.415], [0.877, 3.49, 12.099], [1.834, 10.258, 12.074], [7.593, 5.232, 11.94], [5.617, 7.049, 12.317], [9.132, 2.937, 5.922], [0.816, 5.0, 5.846], [6.099, 10.469, 8.069], [2.082, 8.15, 10.245], [6.217, 2.586, 6.193], [9.75, 4.507, 8.311], [0.232, 8.254, 12.209], [9.269, 3.171, 7.526], [0.504, 5.069, 7.444], [4.152, 6.164, 6.134], [0.719, 6.55, 5.282], [4.208, 9.718, 10.257], [3.755, 4.588, 6.365], [2.962, 7.824, 12.478], [2.544, 9.824, 8.44], [3.454, 4.271, 7.929], [8.89, 10.34, 11.715], [7.463, 6.754, 8.451], [3.804, 6.298, 14.253], [8.217, 2.503, 11.747], [3.888, 0.28, 6.445], [4.923, 3.544, 5.866], [3.268, 8.717, 9.316], [9.679, 10.195, 7.721], [1.975, 0.923, 17.344], [2.78, 2.428, 20.766], [0.054, 2.42, 20.961], [4.184, 7.67, 21.256], [2.812, 0.671, 22.717], [8.064, 0.672, 22.718], [7.189, 3.109, 15.863], [0.665, 9.472, 17.979], [0.048, 5.916, 20.965], [8.058, 4.171, 22.732], [9.354, 2.657, 16.783], [6.63, 2.358, 17.857], [5.427, 7.378, 16.637], [8.966, 7.179, 16.89], [9.431, 4.167, 21.257], [2.808, 4.168, 22.727], [0.373, 0.665, 22.776], [6.574, 6.805, 18.716], [2.771, 5.914, 20.769], [4.674, 8.64, 14.307], [8.021, 5.914, 20.771], [5.511, 5.454, 17.417], [8.031, 2.43, 20.771], [0.055, 9.415, 20.958], [4.022, 9.459, 17.024], [3.481, 5.722, 16.679], [1.522, 2.419, 22.349], [8.061, 7.668, 22.722], [7.422, 4.806, 17.169], [5.619, 7.674, 22.786], [3.456, 7.747, 15.953], [0.892, 10.202, 16.024], [9.192, 4.23, 19.151], [1.334, 4.316, 18.04], [4.184, 4.171, 21.256], [6.773, 2.422, 22.353], [5.3, 9.419, 20.965], [3.226, 2.854, 16.317], [9.466, 9.802, 16.011], [7.929, 3.704, 14.071], [5.452, 4.233, 15.717], [4.3, 4.691, 18.871], [3.662, 1.729, 9.07], [0.369, 7.668, 22.781], [3.431, 4.381, 15.055], [5.624, 0.671, 22.779], [9.436, 7.666, 21.254], [5.617, 4.171, 22.785], [5.653, 8.564, 18.284], [4.19, 0.673, 21.253], [2.809, 7.668, 22.724], [6.768, 5.92, 22.357], [5.305, 2.423, 20.964], [9.141, 9.252, 17.998], [5.297, 5.922, 20.97], [2.602, 9.478, 18.645], [2.778, 9.418, 20.768], [2.552, 5.728, 18.599], [8.445, 6.05, 18.51], [9.217, 0.631, 19.03], [1.521, 9.415, 22.349], [0.956, 1.411, 14.936], [8.03, 9.418, 20.769], [1.138, 2.857, 16.652], [0.367, 4.166, 22.783], [9.441, 0.667, 21.251], [6.771, 9.42, 22.351], [1.395, 4.304, 15.229], [6.143, 1.466, 15.476], [1.517, 5.915, 22.353], [3.987, 7.82, 19.205], [8.446, 2.417, 18.612], [7.021, 9.673, 14.945], [1.732, 1.719, 12.965], [2.172, 7.523, 17.67], [9.414, 7.679, 19.231], [4.165, 0.325, 19.099], [10.358, 6.496, 14.982], [4.587, 1.401, 17.232], [3.421, 3.428, 13.236], [1.765, 8.622, 15.184]]}, "structure_after_r2SCAN": {"cell_angstrom": [10.5, 10.5, 28.0], "elements": "O Si O O Si O O O O O O O Si Si O O Si Si O O Si O O O O O O Si Si O Si Si O Si Si Si O Si O O O Si Si O O O O O Si Si O O Si Si O O O O O O Si O O O O Si O O O O Si O O O O Hf O O Hf O O O O O O O Hf O O O O O O Hf O O O O Hf O O O Hf Hf O O Hf Hf O O O O O O O O Hf O Hf O Hf Hf O Hf O Hf O Hf O Hf Hf O Hf O O Hf O Hf Hf O O Hf O Hf Ba Y O O O Ba Y O O", "tags": "111010100010011100000100100111111011000101011111000100100001010010110010122222112211112221212122112212111122211111121222122221212111212122211211111111111", "positions_angstrom": [[4.172, 3.891, 10.528], [1.89, 8.704, 11.836], [10.43, 1.623, 10.412], [10.174, 3.996, 5.214], [7.569, 3.65, 12.536], [6.128, 1.006, 5.692], [5.836, 1.34, 10.286], [4.032, 7.667, 8.315], [0.287, 7.834, 7.53], [8.171, 8.088, 7.879], [3.879, 1.579, 11.718], [9.475, 1.37, 5.605], [5.433, 10.312, 6.586], [3.311, 3.334, 9.238], [9.726, 8.551, 9.876], [8.106, 1.107, 9.407], [9.619, 8.668, 8.279], [2.504, 10.096, 6.847], [2.319, 4.42, 5.592], [2.261, 8.677, 6.045], [0.765, 8.012, 5.985], [6.927, 6.898, 9.974], [1.303, 0.606, 6.474], [10.314, 9.224, 5.374], [8.236, 7.802, 12.045], [5.412, 8.695, 6.268], [7.575, 3.194, 5.516], [4.472, 3.143, 11.953], [4.296, 0.849, 10.305], [7.503, 9.514, 17.691], [7.118, 6.669, 11.566], [8.911, 1.243, 10.804], [10.0, 4.207, 9.873], [4.936, 7.294, 7.011], [4.443, 7.428, 13.255], [0.509, 3.153, 10.575], [6.409, 2.52, 7.818], [6.594, 1.3, 8.879], [6.242, 6.45, 7.458], [1.772, 3.292, 9.591], [8.523, 5.543, 8.438], [9.442, 8.75, 11.448], [10.264, 0.127, 6.258], [5.983, 3.304, 12.408], [0.852, 3.338, 12.107], [1.938, 10.265, 12.121], [7.683, 5.187, 11.931], [5.682, 6.969, 12.274], [9.132, 2.937, 5.922], [0.816, 5.0, 5.846], [6.099, 10.469, 8.069], [2.156, 8.15, 10.294], [6.217, 2.586, 6.193], [9.75, 4.507, 8.311], [0.309, 8.268, 12.215], [9.269, 3.171, 7.526], [0.504, 5.069, 7.444], [4.152, 6.164, 6.134], [0.719, 6.55, 5.282], [4.247, 9.736, 10.234], [3.755, 4.588, 6.365], [3.046, 7.817, 12.541], [2.544, 9.824, 8.44], [3.454, 4.271, 7.929], [8.969, 10.316, 11.652], [7.463, 6.754, 8.451], [3.977, 6.224, 14.264], [8.305, 2.469, 11.677], [3.888, 0.28, 6.445], [4.923, 3.544, 5.866], [3.291, 8.731, 9.325], [9.679, 10.195, 7.721], [2.308, 0.805, 17.448], [3.209, 2.212, 20.791], [0.483, 2.204, 20.986], [4.613, 7.454, 21.282], [3.241, 0.455, 22.742], [8.492, 0.456, 22.743], [7.521, 2.974, 15.902], [1.014, 9.317, 18.018], [0.477, 5.7, 20.99], [8.487, 3.955, 22.757], [9.671, 2.516, 16.796], [6.982, 2.234, 17.9], [5.786, 7.315, 16.657], [9.283, 7.043, 16.955], [9.86, 3.951, 21.282], [3.237, 3.952, 22.752], [0.802, 0.449, 22.801], [6.949, 6.714, 18.749], [3.2, 5.698, 20.794], [4.896, 8.554, 14.302], [8.45, 5.698, 20.796], [5.894, 5.384, 17.435], [8.459, 2.214, 20.796], [0.483, 9.199, 20.983], [4.357, 9.334, 17.067], [3.858, 5.616, 16.711], [1.95, 2.203, 22.374], [8.489, 7.452, 22.747], [7.771, 4.671, 17.204], [6.048, 7.458, 22.811], [3.803, 7.636, 16.002], [1.202, 10.092, 16.105], [9.563, 4.029, 19.169], [1.76, 4.17, 18.109], [4.613, 3.955, 21.281], [7.201, 2.206, 22.378], [5.729, 9.203, 20.99], [3.571, 2.671, 16.281], [9.801, 9.618, 16.062], [8.098, 3.588, 14.041], [5.783, 4.114, 15.751], [4.711, 4.532, 18.864], [3.686, 1.736, 9.069], [0.798, 7.452, 22.806], [3.758, 4.272, 15.126], [6.053, 0.455, 22.804], [9.865, 7.45, 21.279], [6.046, 3.955, 22.81], [5.982, 8.501, 18.372], [4.618, 0.457, 21.278], [3.237, 7.452, 22.749], [7.197, 5.704, 22.382], [5.734, 2.207, 20.989], [9.497, 9.043, 18.06], [5.726, 5.706, 20.995], [2.945, 9.301, 18.688], [3.207, 9.202, 20.793], [2.97, 5.593, 18.657], [8.792, 5.868, 18.582], [9.598, 0.442, 19.058], [1.949, 9.199, 22.374], [1.248, 1.313, 15.037], [8.459, 9.202, 20.794], [1.503, 2.715, 16.734], [0.795, 3.95, 22.808], [9.87, 0.451, 21.276], [7.199, 9.204, 22.376], [1.728, 4.189, 15.322], [6.478, 1.321, 15.549], [1.945, 5.699, 22.378], [4.349, 7.583, 19.216], [8.806, 2.221, 18.64], [7.298, 9.46, 15.065], [1.89, 1.732, 13.066], [2.511, 7.38, 17.704], [9.855, 7.452, 19.26], [4.637, 0.059, 19.121], [10.803, 6.451, 15.148], [4.958, 1.295, 17.299], [3.544, 3.465, 13.224], [2.1, 8.545, 15.268]]}, "run_times": ["melt and quench of 2 cells with the learned potential PET-MAD, 64 runs (153 atoms): 1,870 to 5,090 s each on 4 vCPUs (AMD EPYC, Intel Xeon).", "r²SCAN relaxation, 128 runs (153 atoms): 103 to 1,250 s each on 16 vCPUs (AMD EPYC, Intel Xeon).", "HSE06 single point, 4 runs (153 atoms): 381 to 768 s each on 16 vCPUs (AMD EPYC, Intel Xeon)."]}